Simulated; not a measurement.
{"formula": "Sr2MnReO6", "space_group": "P2_1/c", "property": "surface energy and work function", "of": {"face": "(1 0 -1)", "termination": "O, with O at 0.28 Å and O at 1.19 Å beneath it as cut"}, "method": {"name": "r²SCAN on a slab", "program": "dft", "known_error": "In our r²SCAN tests on four faces of Fe and Ni, work functions were 0.25 to 1.0 eV too low, and Fe's mean surface energy matched measurement; other magnets' are untested."}, "notes": ["The slab was started in the crystal's magnetic order, and no other was tried at the face.", "The surface stress is rough: in our test on one face of a metal, it went from 0.8 to 1.9 N/m with the mesh and the thickness.", "The moments are sizes, for each element's outermost atoms, however deep those lie. Each is within a sphere whose radius is about 0.4 of its atom's shortest bond, so a change in that bond at the face changes the value by that alone.", "The cut isn't flat, but goes round some atoms.", "The slab's atoms weren't shaken in DFT, so any distortion that orders the orbitals at the face may have been missed. In our tests with a U on six faces whose ions have a choice of orbitals, shaking lowered two surface energies, by 12 and 23%.", "The slab is bare and stoichiometric. A learned potential (PET-OMat) chose its cut and starting positions, from which r²SCAN relaxed it, with its middle held. A reconstruction may have been missed, and no other thickness was tried.", "The values leave out spin–orbit coupling.", "The remaining notes are on the crystal's structure and ground state.", "Without a U, r²SCAN can turn an insulating oxide or halide with moments into a metal.", "The magnetic orders were compared without spin–orbit coupling, which is strong on Re, and can change which is lowest.", "r²SCAN can give a metal moments that are too large, or that the real one lacks, and can choose the wrong order."], "caution": "Some of these results are doubtful; see the notes after them.", "structure": {"cell": {"a": 5.625, "b": 5.622, "c": 9.708, "beta": 125.12}, "sites": [["Sr", "4e", 0.2521, 0.0212, 0.751], ["Mn", "2a", 0, 0, 0], ["Re", "2d", 0.5, 0, 0.5], ["O", "4e", 0.2076, 0.0072, 0.258], ["O", "4e", 0.2622, 0.705, 0.0249], ["O", "4e", 0.3149, 0.2275, 0.0271]], "relaxed_in": "r²SCAN", "starting_structure": "a calculated one from the Open Quantum Materials Database", "slab": {"atoms": 40, "thickness_A": 11.3, "surface_cell": {"a": 5.62, "b": 7.94, "gamma": 90.0}}}, "values": {"surface_energy_J_per_m2": 0.99, "work_function_eV": 3.96, "tensile_surface_stress_averaged_over_directions_N_per_m": 1.3, "outer_atoms_move_out_from_slab_middle_A": {"O": -0.23}, "moment_within_spheres_of_topmost_atoms_μB": {"Mn": 3.7, "Re": 0.24}, "their_moment_within_spheres_in_the_crystal_μB": {"Mn": 3.87, "Re": 0.4}}, "ground_state": {"method": "r²SCAN", "program": "dft", "energy_above_hull_meV_per_atom": 0, "magnetic_order": "ferrimagnetic"}, "notes_on_the_results": {"notes": ["The cut breaks 22.4 Sr–O (2.54 to 3.10 Å) and 9.0 Mn–O (2.08 to 2.14 Å) bonds per nm², besides 4.5 Sr–O (3.21 Å) contacts, for the two new faces together.", "In r²SCAN+U (U = 1.7 eV on Mn) the crystal is a metal. Here it's relaxed and cut without the U, which our slabs keep only for closed shells, or for magnets with a clear gap. The slab's d or f electrons may still have settled in other orbitals than the crystal's, which isn't checked directly."]}, "run_times": {"this_property": ["The learned potential PET-OMat, first guess at the structure, which DFT may not use (20 atoms): 7 s on 4 vCPUs (AMD EPYC).", "The learned potential PET-OMat, screening and relaxations of candidate slabs, 3 runs (at most 96 atoms): from 1.9 min (1 face) to 5.8 min (14 faces) on 16 vCPUs (AMD EPYC), summing to 11 min.", "r²SCAN relaxation in a fixed cell, 5 runs (spin-polarised, cell with vacuum): from 2.3 min (40 atoms, 35 k-points, 7 steps) to 19 min (80 atoms, 25 k-points, 17 steps) on 16 vCPUs (AMD EPYC), summing to 42 min.", "r²SCAN single point, 10 runs (spin-polarised): from 64 s (20 atoms, 900 k-points) to 9.5 min (80 atoms, 49 k-points, cell with vacuum) on 16 vCPUs (AMD EPYC), summing to 33 min.", "Together these used 23 vCPU-hours.", "These runs were for 5 cuts of its faces together."]}}